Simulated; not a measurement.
{"formula": "CrMo2Te2Se4", "space_group": "Pc", "property": "relaxed structure and formation energy", "method": {"name": "r²SCAN+rVV10", "program": "dft", "known_error": "On layered crystals in our tests, it missed measured formation enthalpies by 0.08 eV per atom and volumes by 1.9% on average. Its competing phases and elements may have used any of our builds. Put on one zero, their energies agreed within 0.13 meV per atom in nine of ten, but about one magnetic run in fifty ended in another state."}, "notes": ["The values with spin–orbit coupling rest on a further run, with no atom moved and the spins started along c. All the others leave it out.", "The hull is built from a list of measured and predicted phases of these elements, in the same method. Most of those were relaxed by a learned potential and then loosely by DFT, which in a few left the potential's cell as it was.", "In our tests the cohesive energies of 22 transition metals missed by 0.4 eV per atom on average, and a compound carries its elements' errors in proportion.", "A label such as Mo1 counts that element's sites, in the structure's order.", "Our list of phases has no other structure of this formula, so none was compared.", "r²SCAN+rVV10 can give a metal moments that are too large, or that the real one lacks, and can choose the wrong order."], "caution": "Some of these results are doubtful; see the notes after them.", "values": {"formation_energy_eV_per_atom": -0.552, "energy_above_hull_meV_per_atom": 78, "cohesive_energy_eV_per_atom": 4.06, "band_gap_eV": 0.0, "states_at_fermi_level_per_eV_per_atom": 0.06, "unenhanced_sommerfeld_coefficient_mJ_per_K2_per_mol_of_atoms": 0.14, "density_g_per_cm3": 6.76, "volume_Å3_per_atom": 22.24, "magnetic_order": "antiferromagnetic", "kind_of_order_is_decided_in_this_method": true, "net_moment_μB_per_formula_unit": 0.0, "formation_energy_with_spin_orbit_eV_per_atom": -0.548, "band_gap_with_spin_orbit_eV": 0.0, "states_at_fermi_level_with_spin_orbit_per_eV_per_atom": 0.06, "dimensions_of_bonding": 2, "is_polar": true, "nearest_neighbours_Å": {"Mo–Se": 2.54, "Cr–Te": 2.67}, "neighbours": {"Cr": "6 Te (2 at 2.67, 2 at 2.68 and 2 at 2.70 Å) and 6 Cr (2 at 3.34, 2 at 3.38 and 2 at 3.39 Å) [CrTe₆ trigonal prism]", "Mo1 and Mo2": "6 Se at 2.54 Å and 6 Mo at 3.37 to 3.38 Å [MoSe₆ trigonal prism]", "Te1 and Te2": "3 Cr at 2.67 to 2.70 Å", "Se1, Se2, Se3 and Se4": "3 Mo at 2.54 Å"}, "lowest_mixture_of_other_formulas": [{"formula": "MoSe2", "space_group": "R3m", "share_of_atoms": 0.667, "formation_energy_eV_per_atom": -0.754, "structure_is_from": "the Materials Project"}, {"formula": "Cr5Te8", "space_group": "C2/m", "share_of_atoms": 0.289, "formation_energy_eV_per_atom": -0.442, "structure_is_from": "the Materials Project"}, {"formula": "Te", "share_of_atoms": 0.044}], "energy_above_that_mixture_meV_per_atom": 78}, "structure": {"cell": {"a": 20.439, "b": 3.38, "c": 5.821, "beta": 95.53}, "sites": [["Cr", "2a", 0, 0.2429, 0], ["Mo", "2a", 0.3399, 0.2501, 0.4462], ["Mo", "2a", 0.6587, 0.25, 0.2197], ["Te", "2a", 0.0908, 0.2503, 0.3654], ["Te", "2a", 0.9093, 0.2501, 0.3039], ["Se", "2a", 0.2594, 0.25, 0.0853], ["Se", "2a", 0.4203, 0.25, 0.1397], ["Se", "2a", 0.5783, 0.25, 0.5262], ["Se", "2a", 0.7391, 0.2499, 0.5806]], "relaxed_in": "r²SCAN+rVV10", "before_relaxation": {"source": "a calculated one from the Alexandria database", "space_group": "P3m1", "cell": {"a": 3.373, "c": 22.452}, "sites": [["Cr", "1a", 0, 0, 0], ["Mo", "1a", 0, 0, 0.3553], ["Mo", "1b", "1/3", "2/3", 0.6728], ["Te", "1b", "1/3", "2/3", 0.0777], ["Te", "1b", "1/3", "2/3", 0.9223], ["Se", "1a", 0, 0, 0.599], ["Se", "1a", 0, 0, 0.7466], ["Se", "1b", "1/3", "2/3", 0.2815], ["Se", "1b", "1/3", "2/3", 0.4291]]}}, "notes_on_the_results": {"notes": ["DFT reaches this structure both by itself and after a learned potential has taken the relaxation's first steps. No distortion of lower symmetry was looked for, except any that an order of spins or orbitals brings, so the crystal may be unstable against one.", "The states at the Fermi level are averaged over about 0.1 eV. Its bands overlap so little that this average may be what gives it most of them, so they and the Sommerfeld coefficient are only rough.", "The crystal's structure is within 0.1 Å of space group R3m.", "The crystal's relaxation began in space group P3m1 with 9 atoms in the primitive cell, and didn't keep that symmetry.", "Through its 6 Te, Cr shares edges with 6 Cr. Through its 6 Se, each Mo shares edges with 6 Mo.", "The strongest bonds, judged by their lengths, form layers, and the shortest contact between those is Se–Se at 3.75 Å.", "The formation energy is relative to antiferromagnetic bcc Cr, bcc Mo, trigonal Te and trigonal Se.", "It has no gap, as the valence and conduction bands overlap, by at least 0.12 eV.", "With spin–orbit coupling it has no gap, as the valence and conduction bands overlap by at least 0.12 eV. Without it there is none, as they overlap by at least 0.12 eV. The two overlaps come from different k-points, so a change in them needn't all be the coupling's.", "Its bands, in r²SCAN+rVV10, touch or overlap only slightly, and that functional can close a real gap."]}, "run_times": {"relaxation_and_ground_state": ["The learned potential PET-OMat, first guess at the structure, which DFT may not use (9 atoms): 7 s on 4 vCPUs (AMD EPYC).", "r²SCAN+rVV10 single point, 9 runs (9 atoms): from 14 s (225 k-points, light settings) to 28 s (216 k-points, spin-polarised, light settings) on 4 vCPUs (AMD EPYC), summing to 3.1 min.", "r²SCAN+rVV10 single point, 16 runs (spin-polarised, light settings): from 11 s (9 atoms, 242 k-points) to 1.8 min (36 atoms, 72 k-points) on 16 vCPUs (AMD EPYC), summing to 11 min.", "r²SCAN+rVV10 relaxation, 14 runs: from 9 s (9 atoms, 144 k-points, spin-polarised, 2 steps) to 4.1 min (36 atoms, 112 k-points, spin-polarised, 5 steps) on 16 vCPUs (AMD EPYC), summing to 25 min.", "r²SCAN+rVV10 single point with band energies, 3 runs (36 atoms, 112 k-points, spin-polarised): from 2.8 min (bands at 15 k-points) to 6.6 min (bands at 110 k-points) on 16 vCPUs (AMD EPYC), summing to 13 min.", "r²SCAN+rVV10 single point with density of states (36 atoms, 30 k-points, 240-point k-mesh for the density of states, spin-polarised): 6.0 min on 16 vCPUs (AMD EPYC).", "r²SCAN+rVV10+SOC single point with density of states (36 atoms, 30 k-points, 240-point k-mesh for the density of states): 81 min on 16 vCPUs (AMD EPYC).", "r²SCAN+rVV10+SOC single point with band energies (36 atoms, 30 k-points, bands at 15 k-points): 42 min on 16 vCPUs (AMD EPYC).", "Together these used 47 vCPU-hours."]}}